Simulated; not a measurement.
{"molecule": "MoO(Me-amd)2", "what": "The cross section and rate for the ionisation of bis(N,N'-dimethylacetamidinato)oxomolybdenum by electrons, with its polarisability, in the gas", "formula": "C8H18MoN4O", "ligands": {"Me-amd": "N,N'-dimethylacetamidinato"}, "about": "Each species is calculated as one molecule in vacuum, in its lowest form found. Molecules are chosen to fill series, and some have never been made.", "series": ["The ions of Mo(O)X2, in the gas", "The ions of MoOₙ(Me-amd)2, in the gas", "The ions of MoO(Me-amd)ₙ, in the gas"], "method": {"structure": "The lowest form found of the neutral, a singlet, from starts that the learned potential OrbMol-v2 proposed. It was relaxed in ωB97X-D3(BJ), in PySCF.", "cross_section": "The binary-encounter-Bethe (BEB) model of Kim and Rudd (Phys. Rev. A 50, 3954), a formula with no fitted constant, on the binding and kinetic energies of Hartree–Fock orbitals from PySCF 2.15.1. Those are in def2-TZVP. The level with the largest share (98%) of the orbital that ωB97X-D3(BJ)'s ion lacks is moved to ωB97M-V's vertical ionisation energy, as is any that lies above that, and the others keep Hartree–Fock's energies, which are often too deep. The rates depend strongly on those levels, so they're rougher than the peak. It's the total over all the ions that a collision gives, but leaves out excitation followed by autoionisation. Orbitals of like energies are listed together. Atoms beyond Ne have that basis uncontracted, and SBKJC core potentials, after Huo and Kim (Chem. Phys. Lett. 319, 576). Ionisation from those cores is left out.", "on_G₀W₀'s_levels": "The same sum, on ωB97X-D3(BJ)'s orbitals in that basis, with their binding energies from PySCF's G₀W₀ (density-fitted, by analytic continuation), and with no level moved. Each estimates a band of the photoelectron spectrum, without spin–orbit coupling, though beyond about 20 eV a real band often breaks up into satellites. Levels that DFT puts deeper than 40 eV only keep DFT's energies, and are marked so. A level's make-up is Löwdin's, in the free atoms' orbitals.", "dipole_and_polarisability": "ωB97M-V without its VV10 term, in PySCF, with all electrons in x2c-TZVPPall and diffuse functions. The polarisability is the electronic part alone, from the dipole in small static fields."}, "checks_against_measurements": ["On 1 measured peak cross section of a transition metal's compound, BEB on Hartree–Fock's levels is off by 0.30 Å² (2.0%), but that is too few to judge. BEB on G₀W₀'s levels is off by 9.7%.", "The rates, and the cross sections away from the peak, aren't checked.", "On 23 measured first photoelectron bands of transition metals' compounds (mostly closed shells), G₀W₀ is off by a mean of 0.25 eV (2.6%) and at most 0.7 eV, which passes the limit of 5% that was set beforehand. Their deeper levels aren't checked.", "On 16 measured polarisabilities (of hydrides, halides, three metallocenes and OsO4), ωB97M-V is off by a mean of 0.31 Å³ (3.6%), which passes the limit of 6% that was set beforehand, as do its trends. It had no case like this one, so this counts as unchecked."], "vertical_ionisation_energy_eV": {"ωB97M-V": 5.94, "PBE0-D3(BJ)": 5.69, "r²SCAN-D4": 5.54, "B2GP-PLYP-D3(BJ)": 5.65}, "Hartree–Fock_orbitals_[binding_eV,kinetic_eV,electrons]": [[8.3, 55.6, 2, "moved to the ionisation energy"], [8.6, 46.2, 2], [9.3, 44.6, 2], [11.1, 49.1, 2], [11.9, 48.6, 6], [12.7, 46.7, 2], [13.1, 40.6, 4], [13.1, 47.6, 2], [13.8, 47.1, 2], [14.8, 39.2, 4], [15.3, 31.8, 4], [15.5, 28.5, 6], [15.8, 28.0, 4], [16.2, 26.5, 2], [17.3, 26.4, 4], [18.0, 35.2, 6], [18.1, 32.2, 2], [19.5, 42.0, 4], [24.0, 41.7, 4], [26.3, 37.9, 4], [27.5, 38.6, 4], [31.4, 51.7, 4], [31.4, 79.6, 2], [34.7, 49.5, 4], [50.2, 50.2, 4], [51.6, 49.2, 2], [81.8, 32.9, 2], [306.7, 436.0, 16], [422.8, 601.8, 8], [557.9, 794.6, 2]], "BEB_cross_section_Å²": {"8 eV": 0.625, "10 eV": 1.46, "12 eV": 2.54, "15 eV": 5.17, "20 eV": 11.7, "30 eV": 22.2, "50 eV": 31.5, "70 eV": 33.9, "100 eV": 33.5, "200 eV": 27.2, "500 eV": 16.2, "1000 eV": 9.88}, "its_peak": {"eV": 79, "Å²": 34.1}, "BEB_rate_coefficient_for_Maxwellian_electrons_m³_per_s": {"kT = 2 eV": {"value": 1.9e-15, "with_the_methods'_highest_and_lowest_ionisation_energies": [1.9e-15, 2.4e-15]}, "kT = 3 eV": {"value": 9.7e-15, "with_the_methods'_highest_and_lowest_ionisation_energies": [9.7e-15, 1.1e-14]}, "kT = 5 eV": {"value": 4.9e-14, "with_the_methods'_highest_and_lowest_ionisation_energies": [4.9e-14, 5.2e-14]}, "kT = 10 eV": {"value": 2.3e-13, "with_the_methods'_highest_and_lowest_ionisation_energies": [2.3e-13, 2.4e-13]}}, "on_G₀W₀'s_levels": {"G₀W₀_levels_[binding_eV,kinetic_eV,electrons,make-up]": [[5.8, 52.6, 2, "90% Mo 4d"], [7.8, 48.3, 2, "85% N 2p"], [8.3, 47.0, 2, "76% N 2p"], [9.7, 50.5, 2, "56% N 2p"], [10.5, 50.2, 4, "43% N 2p, 25% O 2p"], [10.8, 49.7, 2, "43% O 2p, 21% C 2p"], [11.3, 50.9, 2, "26% O 2p, 25% N 2p"], [11.6, 42.4, 2, "37% N 2p, 21% C 2p"], [11.7, 49.9, 2, "42% O 2p, 27% Mo 4d"], [12.1, 41.3, 2, "28% C 2p, 23% O 2p"], [12.3, 44.2, 2, "26% C 2p, 24% O 2p"], [13.6, 39.7, 4, "49% C 2p, 26% N 2p"], [14.1, 33.4, 4, "54% C 2p, 32% H 1s"], [14.4, 29.1, 6, "58% C 2p, 33% H 1s"], [14.6, 28.6, 4, "57% C 2p, 30% H 1s"], [15.0, 27.2, 2, "52% C 2p, 29% H 1s"], [15.7, 27.0, 4, "55% C 2p, 20% N 2p"], [16.2, 35.3, 6, "49% C 2p, 24% N 2p"], [16.4, 32.0, 2, "49% C 2p, 25% N 2p"], [17.3, 42.8, 4, "38% C 2p"], [21.2, 43.2, 4, "31% C 2s, 30% H 1s"], [23.0, 38.9, 4, "40% C 2s, 25% H 1s"], [23.9, 39.8, 4, "50% C 2s, 26% H 1s"], [25.9, 84.5, 2, "81% O 2s"], [26.5, 50.8, 4, "43% N 2s, 24% C 2p"], [29.1, 50.2, 4, "40% N 2s, 33% C 2s"], [44.3, 50.0, 4, "97% Mo 4p", "DFT's"], [45.9, 49.3, 2, "92% Mo 4p", "DFT's"], [71.8, 33.1, 2, "96% Mo 4s", "DFT's"], [280.5, 435.5, 16, "99% C 1s", "DFT's"], [391.7, 601.3, 8, "100% N 1s", "DFT's"], [521.9, 793.8, 2, "100% O 1s", "DFT's"]], "BEB_cross_section_Å²": {"8 eV": 0.774, "10 eV": 2.02, "12 eV": 3.84, "15 eV": 7.74, "20 eV": 16.1, "30 eV": 28.1, "50 eV": 38.0, "70 eV": 40.1, "100 eV": 39.1, "200 eV": 31.2, "500 eV": 18.4, "1000 eV": 11.2}, "its_peak": {"eV": 74, "Å²": 40.2}, "BEB_rate_coefficient_for_Maxwellian_electrons_m³_per_s": {"kT = 2 eV": 2.7e-15, "kT = 3 eV": 1.4e-14, "kT = 5 eV": 6.7e-14, "kT = 10 eV": 3e-13}, "agreement": "Its first level, at 5.80 eV, is 2% below ωB97M-V's vertical ionisation energy. Its peak is 18% above that on Hartree–Fock's levels, and its rate at kT = 3 eV is 42% above theirs."}, "in_ωB97M-V": {"dipole_moment_D": 6.85, "mean_polarisability_Å³": 25.1}, "atoms_in_ωB97X-D3(BJ)_Å": "Mo 0.000 0.000 0.000; O -1.615 -0.364 0.074; C 1.988 -2.119 1.644; N 1.319 -1.582 0.481; C 1.857 -1.561 -0.735; C 3.219 -2.083 -1.102; N 1.063 -0.912 -1.584; C 1.456 -0.616 -2.941; H 2.239 -3.187 1.519; H 1.311 -2.039 2.504; H 2.918 -1.575 1.898; H 3.894 -1.241 -1.325; H 3.660 -2.681 -0.295; H 3.154 -2.700 -2.009; H 1.677 -1.533 -3.516; H 0.627 -0.102 -3.446; H 2.345 0.042 -3.000; C 1.309 1.238 2.813; N 0.707 1.310 1.502; C 1.067 2.219 0.599; C 2.103 3.281 0.853; N 0.466 1.984 -0.564; C 0.732 2.734 -1.770; H 1.167 2.173 3.383; H 0.828 0.430 3.380; H 2.395 1.025 2.779; H 1.861 3.829 1.775; H 3.090 2.813 0.998; H 2.171 3.994 0.022; H 0.512 3.809 -1.645; H 0.078 2.356 -2.567; H 1.777 2.636 -2.120", "run_times": ["ωB97X-D3(BJ) relaxations of a neutral species, with its vibrations, and its single points in four functionals and with spin–orbit coupling, and its ions at that structure, its Hartree–Fock orbitals and its dipole in small fields, in PySCF (32 atoms): 5,382 s on 16 vCPUs (AMD EPYC).", "ωB97X-D3(BJ) single points of a neutral and its cation, with the neutral's Hartree–Fock orbitals and G0W0 levels, in PySCF (32 atoms): 483 s on 32 vCPUs (AMD EPYC)."]}